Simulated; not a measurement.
{"formula": "Sn4As3", "space_group": "R-3m", "property": "vacancy", "of": {"defect": "As vacancy", "site": ["As", "3a", 0, 0, 0], "charge": 0}, "method": {"name": "r²SCAN+rVV10 supercell, relaxed in a fixed cell", "program": "dft", "known_error": "In 25 pure metals the vacancy's energy was 0.3 eV from the measured one on average and up to 1.1 eV off; no alloy or metallic compound was checked, and of magnetic compounds only two oxides, whose O vacancies were 0.3 and 0.9 eV too high."}, "notes": ["It is in a supercell of 49 atoms that repeats every 10.8 Å.", "Its cell was run without spin, so no moment was looked for.", "In the compound the chemical potential of As is at most its element's, and wherever it is lower, the vacancy costs less by as much.", "An element's sites are numbered in the order in which the structure lists them.", "The values leave out spin–orbit coupling."], "structure": {"cell": {"a": 4.092, "c": 36.103}, "sites": [["Sn", "6c", 0, 0, 0.1357], ["Sn", "6c", 0, 0, 0.289], ["As", "3a", 0, 0, 0], ["As", "6c", 0, 0, 0.4297]], "relaxed_in": "r²SCAN+rVV10", "starting_structure": "a calculated one from the Materials Project"}, "values": {"formation_energy_with_its_atom_put_in_its_element_eV": 1.29, "the_same_with_no_atom_moved_eV": 1.47, "element_as": "grey As (space group R-3m)", "change_of_net_moment_muB": null}, "ground_state": {"method": "r²SCAN+rVV10", "program": "dft", "energy_above_hull_meV_per_atom": 0, "magnetic_order": "none"}, "notes_on_the_results": {"notes": ["Of the sites that DFT relaxed, the cheapest is As1. The energy with no atom moved is rough, since it adds the gain by relaxing as found on the relaxation's coarser k-points.", "Relaxing moves the nearest atoms: 6 Sn by 0.02 Å inwards on average.", "The final run's finer k-points raised the vacancy's energy by 0.08 eV, which is included. A learned potential (PET-OMat) gave DFT its first guesses. It also pushed the atoms around this vacancy to look for other minima, and the lowest that it reached in that way led DFT to a higher form. Also relaxed: As1 from a pushed guess, 0.02 eV higher (its largest move is Sn's 0.67 Å and its shortest new contact is Sn–Sn at 3.58 Å); As2, 0.21 eV higher (its largest move is Sn's 0.37 Å). Part of that comparison is only on the relaxation's coarser k-points."]}, "run_times": {"this_property": ["The learned potential PET-OMat, relaxations of a supercell with a vacancy (48 atoms, 2 defect positions): 50 s on 16 vCPUs (AMD EPYC).", "r²SCAN+rVV10 relaxation in a fixed cell, 5 runs (18 k-points): from 31 s (48 atoms, 4 steps) to 2.5 min (48 atoms, 11 steps) on 16 vCPUs (AMD EPYC), summing to 7.2 min.", "r²SCAN+rVV10 single point, 5 runs: from 22 s (48 atoms, 18 k-points) to 3.2 min (48 atoms, 140 k-points) on 16 vCPUs (AMD EPYC), summing to 6.7 min.", "r²SCAN+rVV10 single point (7 atoms, 126 k-points): 18 s on 4 vCPUs (AMD EPYC).", "Together these used 3.9 vCPU-hours.", "Its runs, timed or not, include those on the perfect crystal, but not any shared ones behind its element's energy."]}}